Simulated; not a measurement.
{"formula": "NaBa4Sb3O12", "space_group": "Im-3m", "property": "relaxed structure and ground state", "method": {"name": "r²SCAN+rVV10", "program": "dft", "spin_orbit_shift_from": {"band gap": "r²SCAN+rVV10+SOC", "formation energy": "r²SCAN+rVV10+SOC"}, "in_general": "The crystal is relaxed with density functional theory in a plane-wave PAW code, using r²SCAN+rVV10, with spin. That is r²SCAN, a meta-GGA functional, with the nonlocal rVV10 term for dispersion forces. DFT starts from a learned potential's guess (PET-MAD or PET-OMat) where that lies near the starting structure, and from the starting structure too where the guess goes far. A few collinear magnetic orders are tried wherever a moment survives, and the relaxation keeps the starting symmetry unless such an order lowers it. All this is at 0 K, for perfectly ordered crystals, without zero-point energy, spin–orbit coupling or a Hubbard U."}, "values": {"volume_Å3_per_atom": 14.13, "density_g_per_cm3": 6.64, "formation_energy_eV_per_atom": -2.452, "cohesive_energy_eV_per_atom": 5.08, "band_gap_eV": 2.61, "formation_energy_with_spin_orbit_eV_per_atom": -2.446, "band_gap_with_spin_orbit_eV": 2.61, "magnetic_order": "none"}, "structure": {"cell": {"a": 8.267}, "sites": [["Na", "2a", 0, 0, 0], ["Ba", "8c", 0.25, 0.25, 0.25], ["Sb", "6b", 0, 0.5, 0.5], ["O", "12d", 0.25, 0, 0.5], ["O", "12e", 0.2716, 0, 0]], "relaxed_in": "r²SCAN+rVV10", "starting_structure": "a measured one from the Crystallography Open Database", "before_relaxation": {"space_group": "Im-3m", "cell": {"a": 8.279}, "sites": [["Na", "2a", 0, 0, 0], ["Ba", "8c", 0.25, 0.25, 0.25], ["Sb", "6b", 0, 0.5, 0.5], ["O", "12d", 0.25, 0, 0.5], ["O", "12e", 0.2714, 0, 0]]}}, "measured": ["Measured at 298 K: a = 8.279 Å (Reis and Jacobson, Acta Crystallographica C, 1993; COD 2001366). The relaxed volume is 0.4% smaller. In the measured cell, the relaxed fractional coordinates put every atom within 0.01 Å of its measured place."], "notes_on_the_results": {"notes": ["Relaxed NaBa₄Sb₃O₁₂: space group Im-3m, 20 atoms in the primitive cell, 14.13 Å³ per atom, 6.64 g/cm³", "Neighbours: Na has 6 O at 2.25 Å [NaO₆ octahedron]. Ba has 12 O (6 at 2.92 and 6 at 2.93 Å) [BaO₁₂ cuboctahedron]. Sb has 6 O (2 at 1.89 and 4 at 2.07 Å) [SbO₆ octahedron]. O1 has 2 Sb at 2.07 Å (180° apart) and 4 Ba at 2.92 Å. O2 has 1 Sb at 1.89 Å, 1 Na at 2.25 Å and 4 Ba at 2.93 Å. The shortest Na–Ba distance is 3.58 Å and Ba–Sb 3.58 Å.", "Formation energy: −2.452 eV per atom, from bcc Na (space group Im-3m), bcc Ba (space group Im-3m), rhombohedral Sb (space group R-3m) and O₂ molecules.", "Magnetism: no moments survive from a start with parallel spins.", "Band gap (r²SCAN+rVV10): 2.61 eV. Whether it is direct is left open, since the calculated cell is nearly 4 copies of a smaller one, whose bands it folds together.", "Band gap in r²SCAN+rVV10, with spin–orbit coupling: 2.61 eV, against 2.61 eV without it.", "In r²SCAN+rVV10 the coupling raises the formation energy by 0.006 eV per atom, to −2.446."]}, "run_times": {"this_calculation": ["r²SCAN+rVV10 single point, 3 runs (20 atoms): from 10 s (3×3×3 k-mesh) to 29 s (32 k-points, spin-polarised) on 4 vCPUs, summing to 59 s.", "r²SCAN+rVV10 relaxation (20 atoms, 32 k-points, 4 steps): 28 s on 4 vCPUs (AMD EPYC).", "r²SCAN+rVV10 single point with band energies, 2 runs (20 atoms, 32 k-points): 15 s (bands at 4 k-points) and 20 s (bands at 19 k-points) on 4 vCPUs (Intel Xeon).", "r²SCAN+rVV10+SOC single point with band energies (20 atoms, 3×3×3 k-mesh, bands at 6 k-points): 29 s on 16 vCPUs (Intel Xeon).", "Together these used 16 vCPU-minutes."]}}